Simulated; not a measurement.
{"formula": "Ta3S5", "space_group": "P1", "property": "relaxed structure and formation energy", "method": {"name": "r²SCAN", "program": "dft", "known_error": "On compounds other than oxides and halides in our tests, it missed measured formation enthalpies by 0.06 eV per atom and volumes by 1.6% on average. Its competing phases and elements may have used any of our builds. Put on one zero, their energies agreed within 0.13 meV per atom in nine of ten, but about one magnetic run in fifty ended in another state."}, "notes": ["A learned potential took the relaxation's first steps, and DFT finished it. No distortion of lower symmetry was looked for, except any that an order of spins or orbitals brings, so the crystal may be unstable against one.", "The hull is built from a list of measured and predicted phases of these elements, in the same method. Most of those were relaxed by a learned potential and then loosely by DFT, which in a few left the potential's cell as it was.", "In our tests the cohesive energies of 22 transition metals missed by 0.4 eV per atom on average, and a compound carries its elements' errors in proportion.", "A label such as Ta1 counts that element's sites, in the structure's order.", "The formation energy is relative to bcc Ta and orthorhombic S₈."], "caution": "Some of these results are doubtful; see the notes after them.", "values": {"formation_energy_eV_per_atom": -1.243, "energy_above_hull_meV_per_atom": 0, "cohesive_energy_eV_per_atom": 6.07, "band_gap_eV": 0.0, "states_at_fermi_level_per_eV_per_atom": 0.06, "unenhanced_sommerfeld_coefficient_mJ_per_K2_per_mol_of_atoms": 0.14, "density_g_per_cm3": 8.05, "volume_Å3_per_atom": 18.14, "magnetic_order": "none", "formation_energy_with_spin_orbit_eV_per_atom": -1.236, "band_gap_with_spin_orbit_eV": 0.0, "states_at_fermi_level_with_spin_orbit_per_eV_per_atom": null, "dimensions_of_bonding": 3, "is_polar": true, "nearest_neighbours_Å": {"Ta–S": 2.35}, "neighbours": {"Ta1 and Ta8": "6 S at 2.35 to 2.56 Å [TaS₆ octahedron, angles 82 to 97°]", "Ta2, Ta4 and Ta9": "6 S at 2.40 to 2.52 Å and 6 Ta at 3.29 to 3.42 Å [TaS₆ trigonal prism]", "Ta3, Ta6, Ta7, Ta10, Ta11 and Ta12": "6 S at 2.45 to 2.53 Å and 7 Ta at 3.23 to 3.42 Å [TaS₆ trigonal prism]", "Ta5": "6 S at 2.45 to 2.51 Å and 8 Ta at 3.23 to 3.37 Å [TaS₆ trigonal prism]", "S1, S5, S7, S13, S17 and S19": "4 Ta at 2.47 to 2.56 Å", "S2, S8, S10, S14, S16 and S18": "4 Ta at 2.35 to 2.53 Å", "S3, S4, S6, S9, S11, S12, S15 and S20": "3 Ta at 2.45 to 2.50 Å"}, "lowest_mixture_of_other_formulas": [{"formula": "Ta5S8", "space_group": "P6_3/mmc", "share_of_atoms": 0.717, "formation_energy_eV_per_atom": -1.24, "structure_is_by_analogy": true}, {"formula": "Ta27S50", "space_group": "P1", "share_of_atoms": 0.283, "formation_energy_eV_per_atom": -1.228, "structure_is_from": "the Materials Project"}], "energy_above_that_mixture_meV_per_atom": -6}, "structure": {"cell": {"a": 7.875, "b": 8.832, "c": 9.192, "alpha": 93.97, "beta": 95.14, "gamma": 113.4}, "sites": [["Ta", "1a", 0, 0, 0], ["Ta", "1a", 0.0306, 0.8968, 0.5038], ["Ta", "1a", 0.1412, 0.3086, 0.6042], ["Ta", "1a", 0.233, 0.7051, 0.703], ["Ta", "1a", 0.3391, 0.1039, 0.8016], ["Ta", "1a", 0.4346, 0.5026, 0.8957], ["Ta", "1a", 0.544, 0.908, 0.0031], ["Ta", "1a", 0.5924, 0.3949, 0.5974], ["Ta", "1a", 0.6381, 0.303, 0.1068], ["Ta", "1a", 0.7394, 0.7068, 0.2016], ["Ta", "1a", 0.8385, 0.1032, 0.3004], ["Ta", "1a", 0.9357, 0.5042, 0.4033], ["S", "1a", 0.0038, 0.0539, 0.7336], ["S", "1a", 0.0452, 0.9534, 0.249], ["S", "1a", 0.1065, 0.4529, 0.8319], ["S", "1a", 0.1321, 0.3565, 0.3424], ["S", "1a", 0.2078, 0.8539, 0.9343], ["S", "1a", 0.2295, 0.7528, 0.4433], ["S", "1a", 0.3038, 0.2536, 0.0315], ["S", "1a", 0.3251, 0.1427, 0.5354], ["S", "1a", 0.4119, 0.6562, 0.1267], ["S", "1a", 0.431, 0.5672, 0.6347], ["S", "1a", 0.5085, 0.0504, 0.2313], ["S", "1a", 0.5318, 0.9544, 0.7408], ["S", "1a", 0.6016, 0.4526, 0.3321], ["S", "1a", 0.6411, 0.354, 0.8483], ["S", "1a", 0.704, 0.8527, 0.4275], ["S", "1a", 0.7321, 0.7473, 0.9325], ["S", "1a", 0.8046, 0.2512, 0.5308], ["S", "1a", 0.8382, 0.1702, 0.0401], ["S", "1a", 0.8986, 0.6492, 0.6347], ["S", "1a", 0.933, 0.5556, 0.1444]], "relaxed_in": "r²SCAN", "before_relaxation": {"source": "a guess, made by putting other elements into another crystal's structure, and relaxing or resizing it with learned potentials", "space_group": "P1", "cell": {"a": 7.89, "b": 8.877, "c": 9.221, "alpha": 93.95, "beta": 94.85, "gamma": 113.48}, "sites": [["Ta", "1a", 0, 0, 0], ["Ta", "1a", 0.0376, 0.9025, 0.5005], ["Ta", "1a", 0.1471, 0.3126, 0.6029], ["Ta", "1a", 0.2382, 0.7085, 0.7003], ["Ta", "1a", 0.3475, 0.1112, 0.7972], ["Ta", "1a", 0.4405, 0.5062, 0.8926], ["Ta", "1a", 0.5505, 0.9123, 0.0011], ["Ta", "1a", 0.5959, 0.3971, 0.5981], ["Ta", "1a", 0.644, 0.3077, 0.1041], ["Ta", "1a", 0.7451, 0.7128, 0.1981], ["Ta", "1a", 0.8432, 0.1062, 0.2963], ["Ta", "1a", 0.9421, 0.5083, 0.4006], ["S", "1a", 0.0117, 0.0569, 0.7308], ["S", "1a", 0.0504, 0.9594, 0.2468], ["S", "1a", 0.1135, 0.4586, 0.8278], ["S", "1a", 0.1362, 0.3597, 0.3414], ["S", "1a", 0.2123, 0.8603, 0.9306], ["S", "1a", 0.2335, 0.7559, 0.4414], ["S", "1a", 0.3106, 0.2561, 0.0279], ["S", "1a", 0.3298, 0.1484, 0.5324], ["S", "1a", 0.4173, 0.6587, 0.122], ["S", "1a", 0.4369, 0.5713, 0.6333], ["S", "1a", 0.5159, 0.0567, 0.2273], ["S", "1a", 0.5369, 0.9582, 0.7396], ["S", "1a", 0.6088, 0.4569, 0.3314], ["S", "1a", 0.6478, 0.3601, 0.8475], ["S", "1a", 0.7128, 0.8577, 0.4246], ["S", "1a", 0.7356, 0.7519, 0.9304], ["S", "1a", 0.8089, 0.2566, 0.529], ["S", "1a", 0.8427, 0.1732, 0.0371], ["S", "1a", 0.9033, 0.6527, 0.6313], ["S", "1a", 0.9373, 0.5598, 0.1433]]}}, "notes_on_the_results": {"notes": ["The values with spin–orbit coupling rest on a further run, with no atom moved. All the others leave it out. The states vary steeply with energy near the Fermi level, so their average can be far from the density at that level itself.", "The states at the Fermi level are averaged over about 0.1 eV. Its bands overlap so little that this average may be what gives it most of them, so they and the Sommerfeld coefficient are only rough.", "Through its 6 S, each Ta shares a face with 0 to 1 Ta, edges with 3 to 7 Ta, and corners with 0 to 9 Ta (Ta–S–Ta 133 to 171°).", "The relaxed crystal is itself among the listed phases, one built by analogy with a form of Nb₃S₅.", "No lower state came from starting with parallel or opposed spins.", "It has no gap, as the valence and conduction bands overlap, by at least 0.09 eV.", "With spin–orbit coupling it has no gap, as the valence and conduction bands overlap by at least 0.09 eV. Without it there is none, as they overlap by at least 0.09 eV. The two overlaps come from different k-points, so a change in them needn't all be the coupling's.", "Its bands, in r²SCAN, touch or overlap only slightly, and that functional can close a real gap."]}, "run_times": {"relaxation_and_ground_state": ["The learned potential PET-MAD, first guess at the structure, which DFT may not use (32 atoms): 19 s on 4 vCPUs (AMD EPYC).", "r²SCAN single point, 13 runs: from 23 s (32 atoms, 64 k-points, light settings) to 2.2 min (64 atoms, 30 k-points, spin-polarised, light settings) on 16 vCPUs (AMD EPYC), summing to 14 min.", "r²SCAN relaxation (32 atoms, 72 k-points, 5 steps): 83 s on 16 vCPUs (AMD EPYC).", "r²SCAN single point with band energies, 2 runs (32 atoms, 96 k-points): 66 s (bands at 37 k-points) and 2.8 min (bands at 244 k-points) on 16 vCPUs (AMD EPYC).", "r²SCAN single point with density of states (32 atoms, 48 k-points, 384-point k-mesh for the density of states): 74 s on 16 vCPUs (AMD EPYC).", "r²SCAN+SOC single point with density of states (32 atoms, 48 k-points, 384-point k-mesh for the density of states): 5.7 min on 16 vCPUs (AMD EPYC).", "r²SCAN+SOC single point with band energies (32 atoms, 48 k-points, bands at 14 k-points): 1.8 min on 16 vCPUs (AMD EPYC).", "Together these used 7.5 vCPU-hours."]}}